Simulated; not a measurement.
{"formula": "Cs3Cu2I5", "space_group": "Pnma", "property": "relaxed structure and ground state", "method": {"name": "LDA", "program": "dft", "in_general": "The crystal is relaxed with density functional theory in a plane-wave PAW code, using LDA, the local density approximation, with spin. DFT starts from a learned potential's guess (PET-MAD or PET-OMat) where that lies near the starting structure, and from the starting structure too where the guess goes far. A few collinear magnetic orders are tried wherever a moment survives, and the relaxation keeps the starting symmetry unless such an order lowers it. All this is at 0 K, for perfectly ordered crystals, without zero-point energy, spin–orbit coupling, a Hubbard U or long-range dispersion forces.", "caveats": ["Spin–orbit coupling, which is left out, may narrow this gap. In our tests on 207 iodides, pooled over methods from PBE and r²SCAN to hybrids and G₀W₀, it took 0.2 eV off the gap in the median, and up to 0.5.", "Its PAW files were made for PBE, and in tests two programs' LDA formation energies typically differed by 0.01 eV per atom, and by 0.02 in oxides."]}, "structure": {"cell": {"a": 9.787, "b": 11.255, "c": 13.736}, "sites": [["Cs", "4c", 0.0894, 0.25, 0.0461], ["Cs", "8d", 0.0616, 0.5104, 0.3185], ["Cu", "4c", 0.222, 0.25, 0.443], ["Cu", "4c", 0.1911, 0.25, 0.6137], ["I", "4c", 0.1565, 0.25, 0.7913], ["I", "4c", 0.3063, 0.25, 0.2733], ["I", "4c", 0.4673, 0.25, 0.0077], ["I", "8d", 0.1957, 0.5594, 0.0463]], "relaxed_in": "LDA", "starting_structure": "a measured one from the Crystallography Open Database", "before_relaxation": {"space_group": "Pnma", "cell": {"a": 10.174, "b": 11.653, "c": 14.362}, "sites": [["Cs", "4c", 0.0948, 0.25, 0.0506], ["Cs", "8d", 0.0524, 0.5103, 0.3217], ["Cu", "4c", 0.2125, 0.25, 0.4527], ["Cu", "4c", 0.2409, 0.25, 0.6299], ["I", "4c", 0.1574, 0.25, 0.7931], ["I", "4c", 0.3012, 0.25, 0.2837], ["I", "4c", 0.4682, 0.25, 0.0108], ["I", "8d", 0.1918, 0.5609, 0.0516]]}}, "values": {"volume_Å3_per_atom": 37.83, "density_g_per_cm3": 5.09, "formation_energy_eV_per_atom": -1.006, "band_gap_eV": 2.45, "least_direct_gap_eV": 2.45, "magnetic_order": "none"}, "measured": ["Measured at an unlisted temperature: a = 10.174 Å, b = 11.653 Å and c = 14.362 Å (Jiang et al., RSC Advances, 2023; COD 7246300). The relaxed volume is 11.1% smaller. In the measured cell, the relaxed fractional coordinates put the farthest atom 0.56 Å from its measured place. One Cu atom's nearest Cu in the measured crystal lies at 2.56 Å, and in the relaxed one those two lie 2.36 Å apart. Either the calculation or the measurement may be at fault, since published coordinates are often much less sure than the cell."], "notes_on_the_results": {"notes": ["Relaxed Cs₃Cu₂I₅: space group Pnma, 40 atoms in the primitive cell, 37.83 Å³ per atom, 5.09 g/cm³", "Neighbours: Cs1 has 8 I at 3.56 to 3.77 Å and 1 Cu at 3.60 Å [CsI₈ triangular dodecahedron]. Cs2 has 2 Cu at 3.74 and 3.78 Å and 9 I at 3.76 to 4.07 Å. Cu1 has 1 Cu at 2.36 Å, 4 I (1 at 2.47, 1 at 2.58 and 2 at 2.70 Å) and 3 Cs (1 at 3.60 and 2 at 3.74 Å) [CuI₄ tetrahedron, angles 99 to 125°]. Cu2 has 1 Cu at 2.36 Å, 4 I (1 at 2.46, 2 at 2.59 and 1 at 2.75 Å) and 2 Cs at 3.78 Å [CuI₄ tetrahedron, uneven bonds, angles 97 to 119°]. I1 has 1 Cu at 2.46 Å and 5 Cs (1 at 3.56, 2 at 3.76 and 2 at 3.88 Å). I2 has 1 Cu at 2.47 Å and 6 Cs at 3.72 to 4.05 Å. I3 and I4 have 2 Cu at 2.58 to 2.75 Å (52 to 53° apart) and 5 Cs at 3.63 to 4.07 Å.", "DFT ends in this structure from a learned potential's guess, which lay near the starting structure.", "Formation energy: −1.006 eV per atom, from bcc Cs (space group Im-3m), fcc Cu (space group Fm-3m) and solid I₂ (space group Cmce).", "Magnetism: no moments survive from a start with parallel spins.", "Band gap (LDA): 2.45 eV, direct, at Γ. Spin–orbit coupling, which is left out, may narrow this gap. In our tests on 207 iodides, pooled over methods from PBE and r²SCAN to hybrids and G₀W₀, it took 0.2 eV off the gap in the median, and up to 0.5."]}, "run_times": {"this_calculation": ["The learned potential PET-MAD, first guess at the structure, which DFT may not use (40 atoms): 18 s on 4 vCPUs (AMD EPYC).", "LDA single point (40 atoms, 8 k-points, spin-polarised): 48 s on 4 vCPUs (AMD EPYC).", "LDA relaxation, 2 runs (40 atoms): 23 s (36 k-points, 2 steps) and 39 s (8 k-points, 9 steps) on 16 vCPUs (AMD EPYC).", "LDA single point with band energies, 2 runs (40 atoms, 8 k-points): 14 s (bands at 4 k-points) and 32 s (bands at 33 k-points) on 16 vCPUs.", "Together these used 33 vCPU-minutes."]}}